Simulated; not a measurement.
{"formula": "SrCO3", "space_group": "P2_1/m", "property": "electric field gradients and quadrupole couplings", "method": {"name": "r²SCAN", "program": "dft", "known_error": "In our tests on 74 crystals, 83 quadrupole couplings of various elements lay typically 10% from the measured ones, and within 25% four times in five, though small ones can be far off."}, "notes": ["The gradients are for atoms at rest. Vzz is the tensor's principal value of largest size. A coupling is the size of eQVzz/h, for the isotope's tabulated quadrupole moment Q (Stone, IAEA, INDC(NDS)-0833, 2021). A site's number counts its element's sites in the structure's order.", "The remaining notes are on the crystal's structure and ground state.", "The gap in r²SCAN is typically 20 to 30% too narrow, by our tests."], "caution": "Some of these results are doubtful; see the notes after them.", "values": {"sites": {"Sr": {"Vzz_1e21_V_per_m2": -3.04, "asymmetry": 0.86, "isotope": "87Sr", "quadrupole_coupling_size_MHz": 22.4, "highest_NQR_line_MHz": 3.5}, "C": {"Vzz_1e21_V_per_m2": 3.06, "asymmetry": 0.01}, "O1": {"Vzz_1e21_V_per_m2": 11.7, "asymmetry": 0.92, "Vzz_axis": "towards a neighbouring C", "isotope": "17O", "quadrupole_coupling_size_MHz": 7.25, "highest_NQR_line_MHz": 1.94}, "O2": {"Vzz_1e21_V_per_m2": 11.8, "asymmetry": 0.98, "isotope": "17O", "quadrupole_coupling_size_MHz": 7.28, "highest_NQR_line_MHz": 1.93}}}, "measured": ["Measured on SrCO3 (Pnma): field gradient asymmetry 0.16 (for Sr, by nuclear magnetic resonance, on a powder).", "Measured on SrCO3 (Pnma): quadrupole coupling 8.4 MHz (for Sr, for ⁸⁷Sr, by nuclear magnetic resonance, on a powder)."], "structure": {"cell": {"a": 4.299, "b": 5.08, "c": 6.417, "beta": 108.21}, "sites": [["Sr", "2e", 0.1082, 0.25, 0.2723], ["C", "2e", 0.5013, 0.25, 0.746], ["O", "2e", 0.8028, 0.25, 0.8682], ["O", "4f", 0.3553, 0.0307, 0.6785]], "relaxed_in": "r²SCAN", "starting_structure": "a calculated one from the Alexandria database"}, "ground_state": {"method": "r²SCAN", "program": "dft", "energy_above_hull_meV_per_atom": 18, "magnetic_order": "none"}, "notes_on_the_results": {"notes": ["By Löwdin's projections, O1's p orbital along the axis of Vzz holds 1.42 electrons, and the two across it 1.72 each on average; O2's p orbital along the axis of Vzz holds 1.42 electrons, and the two across it 1.72 each on average. These counts move charge from anions to cations, so they compare only between sites with like neighbours, and to about 0.03 electron. In our tests such counts followed large changes of a gradient, but not always those of about 10%.", "Where the asymmetry is near 1, Vzz's sign and axis say little.", "The remaining notes are on the crystal's structure and ground state.", "The crystal lies 18 meV per atom above another structure of this formula, a measured one (COD 9008198) in space group Pnma."]}, "run_times": {"this_property": ["r²SCAN single point with electric field gradients (10 atoms, 270 k-points): 12 s on 4 vCPUs (AMD EPYC).", "r²SCAN single point (10 atoms, 270 k-points): 16 s on 4 vCPUs (AMD EPYC).", "Together these used 1.9 vCPU-minutes."]}}